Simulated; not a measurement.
{"formula": "V2Mn21C6", "space_group": "P1", "property": "electric field gradients and quadrupole couplings", "method": {"name": "r²SCAN", "program": "dft", "known_error": "In our tests on 74 crystals, none a known magnet or with a U, 83 quadrupole couplings lay typically 10% from the measured ones, but small ones can be far off, and in four salts with nearly degenerate d orbitals Fe's Mössbauer splittings were mostly 1.6 to 3 times too large."}, "notes": ["The gradients are for atoms at rest. Vzz is the tensor's principal value of largest size. A coupling is the size of eQVzz/h, for the isotope's tabulated quadrupole moment Q (Stone, IAEA, INDC(NDS)-0833, 2021). A site's number counts its element's sites in the structure's order.", "The gradients are those of the magnetic state, whose order, uneven filling of the orbitals or slight distortion can give a site a gradient or an asymmetry that the structure's symmetry forbids. Where it makes a site's atoms differ, the largest is given. An NQR line leaves out the hyperfine field of that order, which would split it.", "The remaining notes are on the crystal's structure and ground state.", "The crystal's structure is within 0.1 Å of space group C2/m.", "A non-collinear magnetic order, of which none was calculated, may be lower.", "r²SCAN can give a metal moments that are too large, or that the real one lacks, and can choose the wrong order.", "r²SCAN's large moments on Mn made several metals' volumes over 5% too large in our tests."], "caution": "Some of these results are doubtful; see the notes after them.", "values": {"sites": {"V1": {"Vzz_1e21_V_per_m2": 0.39, "asymmetry": 0.56, "Vzz_axis": "at 80° to its shortest bond (to Mn)", "isotope": "51V", "quadrupole_coupling_size_MHz": 0.486, "highest_NQR_line_MHz": 0.101}, "V2": {"Vzz_1e21_V_per_m2": 0.45, "asymmetry": 0.85, "Vzz_axis": "at 77° to its shortest bond (to Mn)", "isotope": "51V", "quadrupole_coupling_size_MHz": 0.56, "highest_NQR_line_MHz": 0.111}, "Mn1": {"Vzz_1e21_V_per_m2": 2.52, "asymmetry": 0.33, "isotope": "55Mn", "quadrupole_coupling_size_MHz": 20.1, "highest_NQR_line_MHz": 5.92}, "Mn2": {"Vzz_1e21_V_per_m2": -1.42, "asymmetry": 0.52, "isotope": "55Mn", "quadrupole_coupling_size_MHz": 11.4, "highest_NQR_line_MHz": 3.25}, "Mn3": {"Vzz_1e21_V_per_m2": -1.48, "asymmetry": 0.61, "isotope": "55Mn", "quadrupole_coupling_size_MHz": 11.8, "highest_NQR_line_MHz": 3.32}, "Mn4": {"Vzz_1e21_V_per_m2": 2.38, "asymmetry": 0.4, "isotope": "55Mn", "quadrupole_coupling_size_MHz": 19.0, "highest_NQR_line_MHz": 5.54}, "Mn5": {"Vzz_1e21_V_per_m2": -0.9, "asymmetry": 0.86, "isotope": "55Mn", "quadrupole_coupling_size_MHz": 7.19, "highest_NQR_line_MHz": 1.95}, "Mn6": {"Vzz_1e21_V_per_m2": 2.43, "asymmetry": 0.48, "isotope": "55Mn", "quadrupole_coupling_size_MHz": 19.4, "highest_NQR_line_MHz": 5.57}, "Mn7": {"Vzz_1e21_V_per_m2": 1.27, "asymmetry": 0.89, "isotope": "55Mn", "quadrupole_coupling_size_MHz": 10.2, "highest_NQR_line_MHz": 2.74}, "Mn8": {"Vzz_1e21_V_per_m2": 1.28, "asymmetry": 0.11, "isotope": "55Mn", "quadrupole_coupling_size_MHz": 10.2, "highest_NQR_line_MHz": 3.05}, "Mn9": {"Vzz_1e21_V_per_m2": 3.12, "asymmetry": 0.25, "isotope": "55Mn", "quadrupole_coupling_size_MHz": 24.9, "highest_NQR_line_MHz": 7.37}, "Mn10": {"Vzz_1e21_V_per_m2": -1.59, "asymmetry": 0.34, "isotope": "55Mn", "quadrupole_coupling_size_MHz": 12.7, "highest_NQR_line_MHz": 3.72}, "Mn11": {"Vzz_1e21_V_per_m2": -1.26, "asymmetry": 0.55, "isotope": "55Mn", "quadrupole_coupling_size_MHz": 10.0, "highest_NQR_line_MHz": 2.86}, "Mn12": {"Vzz_1e21_V_per_m2": 1.02, "asymmetry": 0.16, "isotope": "55Mn", "quadrupole_coupling_size_MHz": 8.13, "highest_NQR_line_MHz": 2.43}, "Mn13": {"Vzz_1e21_V_per_m2": 2.17, "asymmetry": 0.52, "isotope": "55Mn", "quadrupole_coupling_size_MHz": 17.3, "highest_NQR_line_MHz": 4.96}, "Mn14": {"Vzz_1e21_V_per_m2": 2.63, "asymmetry": 0.28, "isotope": "55Mn", "quadrupole_coupling_size_MHz": 21.0, "highest_NQR_line_MHz": 6.21}, "Mn15": {"Vzz_1e21_V_per_m2": 2.93, "asymmetry": 0.52, "isotope": "55Mn", "quadrupole_coupling_size_MHz": 23.4, "highest_NQR_line_MHz": 6.7}, "Mn16": {"Vzz_1e21_V_per_m2": 2.84, "asymmetry": 0.31, "isotope": "55Mn", "quadrupole_coupling_size_MHz": 22.7, "highest_NQR_line_MHz": 6.68}, "Mn17": {"Vzz_1e21_V_per_m2": 3.0, "asymmetry": 0.57, "isotope": "55Mn", "quadrupole_coupling_size_MHz": 23.9, "highest_NQR_line_MHz": 6.79}, "Mn18": {"Vzz_1e21_V_per_m2": 3.27, "asymmetry": 0.21, "isotope": "55Mn", "quadrupole_coupling_size_MHz": 26.1, "highest_NQR_line_MHz": 7.75}, "Mn19": {"Vzz_1e21_V_per_m2": -1.31, "asymmetry": 0.73, "isotope": "55Mn", "quadrupole_coupling_size_MHz": 10.5, "highest_NQR_line_MHz": 2.89}, "Mn20": {"Vzz_1e21_V_per_m2": 1.53, "asymmetry": 0.23, "isotope": "55Mn", "quadrupole_coupling_size_MHz": 12.2, "highest_NQR_line_MHz": 3.61}, "Mn21": {"Vzz_1e21_V_per_m2": -1.29, "asymmetry": 0.47, "isotope": "55Mn", "quadrupole_coupling_size_MHz": 10.3, "highest_NQR_line_MHz": 2.97}, "C1": {"Vzz_1e21_V_per_m2": -0.34, "asymmetry": 0.95}, "C2": {"Vzz_1e21_V_per_m2": 0.59, "asymmetry": 0.16}, "C3": {"Vzz_1e21_V_per_m2": 0.47, "asymmetry": 0.81}, "C4": {"Vzz_1e21_V_per_m2": 0.43, "asymmetry": 0.78}, "C5": {"Vzz_1e21_V_per_m2": 0.56, "asymmetry": 0.51}, "C6": {"Vzz_1e21_V_per_m2": 0.29, "asymmetry": 0.74}}}, "structure": {"cell": {"a": 7.541, "b": 7.549, "c": 7.573, "alpha": 60.39, "beta": 60.58, "gamma": 60.16}, "sites": [["V", "1a", 0, 0, 0], ["V", "1a", 0.4912, 0.5051, 0.4845], ["Mn", "1a", 0.0925, 0.6392, 0.6331], ["Mn", "1a", 0.2335, 0.2646, 0.5829], ["Mn", "1a", 0.2341, 0.6086, 0.234], ["Mn", "1a", 0.2409, 0.9176, 0.5954], ["Mn", "1a", 0.2452, 0.2502, 0.2507], ["Mn", "1a", 0.25, 0.5803, 0.9023], ["Mn", "1a", 0.2524, 0.2404, 0.9095], ["Mn", "1a", 0.2544, 0.9021, 0.2558], ["Mn", "1a", 0.3975, 0.8688, 0.8578], ["Mn", "1a", 0.5808, 0.2631, 0.2395], ["Mn", "1a", 0.5897, 0.257, 0.9008], ["Mn", "1a", 0.5906, 0.915, 0.2469], ["Mn", "1a", 0.6265, 0.6323, 0.625], ["Mn", "1a", 0.6272, 0.1074, 0.6269], ["Mn", "1a", 0.63, 0.6383, 0.0912], ["Mn", "1a", 0.8596, 0.8665, 0.3991], ["Mn", "1a", 0.8608, 0.8716, 0.8647], ["Mn", "1a", 0.8618, 0.4006, 0.8626], ["Mn", "1a", 0.9054, 0.2508, 0.5817], ["Mn", "1a", 0.9055, 0.5828, 0.2431], ["Mn", "1a", 0.9067, 0.2429, 0.2482], ["C", "1a", 0.5232, 0.9794, 0.5225], ["C", "1a", 0.5237, 0.5388, 0.966], ["C", "1a", 0.5255, 0.9695, 0.9653], ["C", "1a", 0.963, 0.5326, 0.5275], ["C", "1a", 0.9647, 0.976, 0.523], ["C", "1a", 0.9673, 0.5257, 0.9668]], "relaxed_in": "r²SCAN", "starting_structure": "a calculated one from the Alexandria database"}, "ground_state": {"method": "r²SCAN", "program": "dft", "energy_above_hull_meV_per_atom": 119, "magnetic_order": "ferrimagnetic", "kind_of_order_is_decided_in_this_method": false}, "notes_on_the_results": {"notes": ["By Löwdin's projections, V1's d orbitals hold 3.92 electrons, and dxy + dx²−y² − (dxz + dyz)/2 − dz² is +0.02, with z along the axis of Vzz; V2's d orbitals hold 3.93 electrons, and dxy + dx²−y² − (dxz + dyz)/2 − dz² is +0.02, with z along the axis of Vzz. These counts move charge from anions to cations, so they compare only between sites with like neighbours, and to about 0.03 electron. A positive imbalance makes Vzz more positive, but uneven p orbitals, which aren't counted, often outweigh it.", "At Mn1, Mn2, Mn3, Mn4, Mn5, Mn6, Mn7, Mn8, Mn9, Mn10, Mn11, Mn12, Mn13, Mn14, Mn15, Mn16, Mn17, Mn18, Mn19, Mn20, Mn21, C1, C2, C3, C4, C5 and C6, a coarser mesh of k-points may change the gradient by up to a quarter, or by 0.04 × 10²¹ V/m² where it is small.", "Where the asymmetry is near 1, Vzz's sign and axis say little.", "The remaining notes are on the crystal's structure and ground state.", "The crystal's relaxation began in space group Fm-3m with 29 atoms in the primitive cell, and didn't keep that symmetry.", "The magnetic order is undecided, since the lowest states are too close to rank with confidence."]}, "run_times": {"this_property": ["r²SCAN single point with electric field gradients, 2 runs (29 atoms, spin-polarised): 14 min (6×6×6 k-mesh) and 28 min (7×7×7 k-mesh) on 16 vCPUs (Intel Xeon).", "r²SCAN single point (29 atoms, 7×7×7 k-mesh, spin-polarised): 30 min on 16 vCPUs (Intel Xeon).", "Together these used 19 vCPU-hours."]}}